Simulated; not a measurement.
{"what": "Modifying a surface, as before an etch: added Cl, on bare In₀.₅Ga₀.₅As(110)", "coverage": "16 Cl atoms in the cell, which is 11.0 per nm², or 8/3 for each (1×1) cell of the unreconstructed face", "series": "The coverage changes, through 2, 4, 6, 8, 12, 16, 18 and 24 in the cell.", "method": "Plane-wave PAW DFT in our DFT code, with a smooth cutoff centred on 570 eV, a Γ-centred 3×3 mesh, a dipole correction, and Gaussian smearing of 0.02 eV, extrapolated to zero. Slabs and gases were relaxed in r²SCAN+rVV10. RPBE, rev-vdW-DF2 and HSE06 are single points on the r²SCAN+rVV10 structures and lattice, and of those only rev-vdW-DF2 has dispersion. The cell keeps the untreated lattice, so a modified layer can be strained. Energies have no zero-point, thermal or spin–orbit terms, and none is a barrier. Each slab's energy had a search for lower electronic states, spin-polarised ones included (a lighter one in HSE06). Each gas is the lowest of a few shapes, in each functional's own lowest spin, which needn't be the measured ground state.", "starting_surface": "Ga₁₅In₁₅As₃₀, over 145.8 Å². The slab was cut from the bulk crystal, with 5 atomic layers and a bare, relaxed back. The lowest 2 are held. The alloy is modelled as ordered, with alternate cube planes of In and Ga, so that the two alternate along the face's chains.", "search": "Basin hopping with short anneals, on the learned potentials PET-MAD-XS and PET-MAD-S (1.6), which have no spin, tried 9,944 structures, with the added atoms on the surface, in its bonds and beneath it. From the lowest, 200 more were tried on another learned potential. The surface's own atoms could move, but none was added or lost. A structure didn't count if a molecule had come off, if two like added atoms had bonded, if one lay among the held atoms, or if it stood over 6 Å above the starting top. DFT calculated 20 of them and relaxed 16, with PET-MAD-S choosing the optimiser's steps. The lowest in this cell needn't be the real surface's form, nor one that it can reach.", "known_errors": "This kind's check against measurements passed for structures, and missed for energies and levels. In r²SCAN+rVV10, 25 bond lengths of adatoms on metals, Si and Ge were off by a mean 1.3% (0.03 Å), and the commonest site was right in all 30 layers, though for I on Ni(100) the lowest structure was a rebuilt one, and not the measured overlayer. It overbound H, O, Cl and I on metals by a mean 12% of the bond to the free atom (0.41 eV in 14 cases, against a mark of 8%), and by 28% in the four with a halogen. On those 14, rev-vdW-DF2 erred by 12% and RPBE by 5%. They take the lowest calculated coverage, which can be below the measured one. In r²SCAN+rVV10, eight changes of a work function, ionisation energy or electron affinity were off by a mean 38% (0.51 eV, against a mark of 25%), and 11 of 12 measured signs were right. The largest error was 87% (2.6 eV), for O on diamond, where the search found a rebuilt layer that the real surface needn't have. No binding energy was checked on a semiconductor. Against nine measured enthalpies of reactions among main-group gases, the bare electronic energies were off by a mean 2% (0.16 eV) in r²SCAN+rVV10, 8% in RPBE, 5% in rev-vdW-DF2 and 2% in HSE06. Against four of tungsten's fluorides, which also lack spin–orbit coupling, r²SCAN+rVV10 overbound by a mean 7% (0.9 eV). Removal energies haven't been checked against measurements, and aren't etch rates. They can jump by several eV between coverages, with how well the hole heals. Of about 1,600 whose remaining atoms another calculation also reached, a fifth were over 10% lower with the rest in its lowest known form. RPBE's removal energies can be far below the others'. In one test each on Si, TiN and HfO₂, relaxing the slabs in RPBE at its own volume raised them by 1, 5 and 19% (up to 0.65 eV), which closed under a fifth of that difference. A second search, twice as hard and from another seed, ended over 0.05 eV a cell above or below the first in 3 of 78 plain overlayers, and in 33 of 76 rebuilt layers. Those 33 differed by a median 3% of the mean reaction energy (0.04 eV), and four by over 10%. On the same structures and one k-point, VASP differed from our DFT code by a mean 0.7% in both 173 reaction energies (0.01 eV) and 100 removal energies (0.03 eV). Lower structures can still have been missed. A rebuilt layer's shift of levels depends on the structure that its search ended in, which all the methods share. In 76 such layers a second search moved it by a mean 22% (0.24 eV) in r²SCAN+rVV10, and by up to 2 eV, with a change of sign. It moved 78 plain overlayers' shifts by a mean 4%, and seven of those by 0.05 to 0.5 eV.", "lowest_structure_in_r²SCAN+rVV10": "Back bonds broken in the cell: 15. Added atoms that lie beneath a neighbour: 6. Atoms other than H, N, O, S and halogens that lie over 1.2 Å from the starting places that they best match: 4 As (up to 4.5 Å), 2 Ga (up to 3.7 Å; 1 lifted by over 1.5 Å, and at most 1.8) and 2 In (up to 7.4 Å; 2 lifted by over 1.5 Å, and at most 4.3). With so many moved, another matching of the atoms could give far fewer broken and new bonds. New bonds among the surface's own atoms: 7 As–As and 2 As–Ga.", "reaction_energies_eV (negative is downhill)": [{"reaction": "1/2 Cl₂(g) → Cl(surface)", "mean_from_the_starting_surface": {"r²SCAN+rVV10": -1.72, "RPBE": -1.28, "rev-vdW-DF2": -1.56, "HSE06": -1.47}, "methods_on_its_sign": "they agree", "mean_from_12_to_16_in_the_cell": {"r²SCAN+rVV10": -1.39, "RPBE": -1.05, "rev-vdW-DF2": -1.27, "HSE06": -1.17}}, {"reaction": "Cl(g) → Cl(surface)", "mean_from_the_starting_surface": {"r²SCAN+rVV10": -3.03, "RPBE": -2.58, "rev-vdW-DF2": -2.98, "HSE06": -2.77}, "methods_on_its_sign": "they agree"}, {"reaction": "HCl(g) → Cl(surface) + 1/2 H₂(g)", "mean_from_the_starting_surface": {"r²SCAN+rVV10": -0.76, "RPBE": -0.38, "rev-vdW-DF2": -0.7, "HSE06": -0.49}, "methods_on_its_sign": "they agree"}], "taking_off_an_atom": {"about": "The energy to take one atom of the surface into the gas, alone or with ligands from within 5 Å. PET-MAD-S ranked up to 12 unlike atoms that have enough within that reach, mostly with only their own and the nearest others, and DFT relaxed what the easiest of those left behind. That had no further search, so each value is an upper bound on its reaction's energy in this cell. A lone atom was taken from a modified site. Bonds and moves are net changes, since a like atom can drop into the hole. Only these products were tried.", "from_this_surface": [{"leaves_as": "InCl₂(g)", "its_unpaired_electrons_in_r²SCAN+rVV10": 1, "energy_eV": {"r²SCAN+rVV10": 3.53, "RPBE": 2.38, "rev-vdW-DF2": 3.15, "HSE06": 3.06}, "methods_on_the_sign": "they agree", "bonds_cut": {"In–Cl": 3}, "its_ligands": "It had 2 of its 2 ligands already.", "atoms_tried": 2, "largest_move_of_the_rest_Å": 1.78}, {"leaves_as": "InCl₃(g)", "its_unpaired_electrons_in_r²SCAN+rVV10": 0, "energy_eV": {"r²SCAN+rVV10": 1.34, "RPBE": 0.15, "rev-vdW-DF2": 1.13, "HSE06": 0.61}, "methods_on_the_sign": "they agree", "bonds_cut": {"In–Cl": 3}, "net_bonds_gained_by_the_rest": {"In–Cl": 1}, "its_ligands": "It had 3 of its 3 ligands already.", "atoms_tried": 2, "largest_move_of_the_rest_Å": 4.23}, {"leaves_as": "GaCl₃(g)", "its_unpaired_electrons_in_r²SCAN+rVV10": 0, "energy_eV": {"r²SCAN+rVV10": 1.42, "RPBE": 0.44, "rev-vdW-DF2": 1.19, "HSE06": 0.89}, "methods_on_the_sign": "they agree", "bonds_cut": {"As–Ga": 2, "Ga–Cl": 1, "In–Cl": 2}, "net_bonds_gained_by_the_rest": {"As–In": 1, "In–Cl": 1}, "its_ligands": "It had 2 of its 3 ligands, but by the net change it left 1 of those behind, and took 2 from other atoms.", "atoms_tried": 3, "largest_move_of_the_rest_Å": 3.65}, {"leaves_as": "AsCl₃(g)", "its_unpaired_electrons_in_r²SCAN+rVV10": 0, "energy_eV": {"r²SCAN+rVV10": 2.39, "RPBE": 0.66, "rev-vdW-DF2": 1.97, "HSE06": 1.54}, "methods_on_the_sign": "they agree", "bonds_cut": {"As–As": 2, "Ga–Cl": 1, "In–Cl": 2}, "net_bonds_gained_by_the_rest": {"As–In": 1, "In–Cl": 1}, "its_ligands": "It had 1 of its 3 ligands, and took 2 from other atoms.", "atoms_tried": 3, "largest_move_of_the_rest_Å": 1.95}], "from_the_starting_surface": [{"leaves_as": "In(g)", "its_unpaired_electrons_in_r²SCAN+rVV10": 1, "energy_eV": {"r²SCAN+rVV10": 4.52, "RPBE": 3.35, "rev-vdW-DF2": 3.91, "HSE06": 4.22}, "methods_on_the_sign": "they agree", "bonds_cut": {"As–In": 3}, "net_bonds_gained_by_the_rest": {"As–As": 1}, "atoms_tried": 2, "largest_move_of_the_rest_Å": 1.39}]}, "the_modified_layer": {"about": "All in r²SCAN+rVV10, as means over each group. For the surface's own atoms, two numbers are the values before and after the modification. Bonds are judged by distance. A back bond joins two of the starting surface's atoms, other than H and terminal groups, and counts as broken once it's 25% longer or another atom has gone into it. ICOHP (more negative for a stronger covalent bond, and not a bond energy) and the bond order ICOBI come from our DFT code's own, still provisional projection, and compare only between bonds of the same elements. Bader's charges are left out where their basins are in doubt. Löwdin's depend on the projection, and show only trends.", "added_atoms": [{"atoms": "4 Cl, bonded to 2 In, with at least one of those over 0.6 Å above it", "height_over_those_Å": -0.03, "Bader_charge_e": -0.6, "Löwdin_charge_e": -0.23, "Cl–In": {"length_Å": 2.554, "range_Å": [2.47, 2.62], "ICOHP_eV": -3.48, "ICOBI": 0.49}}, {"atoms": "3 Cl, bonded to 1 In", "height_over_those_Å": 1.75, "Bader_charge_e": -0.57, "Löwdin_charge_e": -0.29, "Cl–In": {"length_Å": 2.329, "range_Å": [2.3, 2.38], "ICOHP_eV": -5.78, "ICOBI": 0.87}}, {"atoms": "3 Cl, bonded to 1 Ga", "height_over_those_Å": 1.64, "Bader_charge_e": -0.57, "Löwdin_charge_e": -0.22, "Cl–Ga": {"length_Å": 2.154, "ICOHP_eV": -6.75, "ICOBI": 0.91}}, {"atoms": "2 Cl, bonded to 1 Ga and 1 In", "height_over_those_Å": 0.7, "Bader_charge_e": -0.63, "Löwdin_charge_e": -0.19, "Cl–In": {"length_Å": 2.642, "range_Å": [2.55, 2.73], "ICOHP_eV": -2.85, "ICOBI": 0.4}, "Cl–Ga": {"length_Å": 2.342, "ICOHP_eV": -4.34, "ICOBI": 0.57}}, {"atoms": "1 Cl, bonded to 1 In, with at least one of those over 0.6 Å above it", "height_over_those_Å": -1.08, "Bader_charge_e": -0.57, "Löwdin_charge_e": -0.28, "Cl–In": {"length_Å": 2.355, "ICOHP_eV": -5.28, "ICOBI": 0.76}}, {"atoms": "1 Cl, bonded to 1 Ga and 1 In, with at least one of those over 0.6 Å above it", "height_over_those_Å": -0.4, "Bader_charge_e": -0.61, "Löwdin_charge_e": -0.22, "Cl–In": {"length_Å": 2.855, "ICOHP_eV": -1.88, "ICOBI": 0.27}, "Cl–Ga": {"length_Å": 2.246, "ICOHP_eV": -5.5, "ICOBI": 0.73}}, {"atoms": "1 Cl, bonded to 2 In", "height_over_those_Å": 0.98, "Bader_charge_e": -0.58, "Löwdin_charge_e": -0.23, "Cl–In": {"length_Å": 2.542, "range_Å": [2.47, 2.61], "ICOHP_eV": -3.57, "ICOBI": 0.5}}, {"atoms": "1 Cl, bonded to 1 As", "height_over_those_Å": 0.51, "Bader_charge_e": -0.46, "Löwdin_charge_e": -0.17, "Cl–As": {"length_Å": 2.215, "ICOHP_eV": -5.09, "ICOBI": 0.85}}], "lowest_and_highest_added_atom_over_the_starting_top_Å": [-0.81, 5.51], "mean_distance_to_the_nearest_like_added_atom_Å": {"Cl": 3.4}, "the_surface's_atoms": [{"atoms": "1 As, bonded to 1 Cl of the added atoms", "rise_Å": 1.23, "Bader_charge_e": [-0.66, 0.6], "change_of_Löwdin_charge_e": 0.63, "back_bonds_an_atom": {"before": 3.0, "kept": 0.0, "broken": 3.0, "new": {"As": 2.0}}}, {"atoms": "2 Ga, bonded to 2 Cl of the added atoms", "rise_Å": 0.5, "Bader_charge_e": [0.67, 1.18], "change_of_Löwdin_charge_e": 0.16, "back_bonds_an_atom": {"before": 3.0, "kept": 2.0, "broken": 1.0}, "kept_back_bonds": {"to": "As", "length_Å": [2.429, 2.473], "ICOHP_eV": [-5.36, -4.83], "ICOBI": [0.921, 0.787]}}, {"atoms": "1 lifted Ga, bonded to 2 Cl of the added atoms", "rise_Å": 1.85, "Bader_charge_e": [0.67, 1.19], "change_of_Löwdin_charge_e": 0.16, "back_bonds_an_atom": {"before": 3.0, "kept": 1.0, "broken": 2.0, "new": {"As": 1.0}}, "kept_back_bonds": {"to": "As", "length_Å": [2.431, 2.497], "ICOHP_eV": [-5.45, -4.7], "ICOBI": [0.981, 0.815]}}, {"atoms": "3 In, bonded to 1 Cl of the added atoms", "rise_Å": -0.13, "Bader_charge_e": [0.79, 1.01], "change_of_Löwdin_charge_e": 0.16, "back_bonds_an_atom": {"before": 4.0, "kept": 3.0, "broken": 1.0}, "kept_back_bonds": {"to": "As", "length_Å": [2.637, 2.631], "ICOHP_eV": [-4.23, -4.31], "ICOBI": [0.744, 0.77]}}, {"atoms": "1 In, bonded to 4 Cl of the added atoms", "rise_Å": 0.75, "Bader_charge_e": [0.74, 1.39], "change_of_Löwdin_charge_e": 0.17, "back_bonds_an_atom": {"before": 3.0, "kept": 2.0, "broken": 1.0}, "kept_back_bonds": {"to": "As", "length_Å": [2.597, 2.702], "ICOHP_eV": [-4.55, -3.78], "ICOBI": [0.852, 0.648]}}, {"atoms": "2 lifted In, bonded to 5 Cl of the added atoms", "rise_Å": 4.13, "Bader_charge_e": [0.74, 1.7], "change_of_Löwdin_charge_e": 0.47, "back_bonds_an_atom": {"before": 3.0, "kept": 0.0, "broken": 3.0}}], "broken_back_bonds_in_the_cell": 15}, "levels_eV": {"about": "The edges are the highest filled and lowest empty levels on the mesh, from the vacuum over the top face. The whole slab's are often states of its untreated back, so the upper half's take only levels with a third or more of their weight above about the starting slab's middle, and can jump by 1 eV or more as a level crosses that share. They are a thin slab's, which may be surface states, and aren't the bulk's ionisation energy or electron affinity.", "edges": {"r²SCAN+rVV10": {"before": {"whole_slab": [-5.14, -4.0], "upper_half": [-5.14, -4.0]}, "after": {"whole_slab": [-7.03, -5.85], "upper_half": [-7.19, -5.85]}}, "HSE06": {"before": {"whole_slab": [-5.28, -3.83]}, "after": {"whole_slab": [-7.27, -5.74]}}}, "rise_of_the_vacuum_level_over_the_held_atoms'_potential": {"r²SCAN+rVV10": 1.84, "RPBE": 1.83, "rev-vdW-DF2": 1.79, "HSE06": 1.93}}, "other_structures": {"others_that_r²SCAN+rVV10_relaxed_to_within_0.01_to_0.2_eV_a_cell": 1, "some_with_other_sites_or_bonds (which needn't be the next lowest)": [{"r²SCAN+rVV10_energy_above_this_one_eV_a_cell": 0.0, "added_atoms": "3 Cl bonded to 1 Ga; 3 Cl bonded to 1 In; 3 Cl bonded to 2 In, with at least one of those over 0.6 Å above it; 2 Cl bonded to 1 Ga and 1 In; 2 Cl bonded to 2 In; 1 Cl bonded to 1 As; 1 Cl bonded to 1 Ga and 1 In, with at least one of those over 0.6 Å above it; 1 Cl bonded to 1 In, with at least one of those over 0.6 Å above it. Broken bonds of the surface's own: 15. New ones: 9."}]}, "structure": {"about": "Relaxed in r²SCAN+rVV10, in Cartesian Å, and without its 36 deepest atoms.", "cell": [[10.16, 0.0, 0.0], [-0.061, 14.347, 0.0], [0.0, 0.0, 28.0]], "added": ["Cl 9.31 13.97 16.48", "Cl 4.62 2.00 15.75", "Cl 0.87 2.95 15.36", "Cl 3.37 4.86 13.58", "Cl 5.28 13.74 13.49", "Cl 1.74 0.30 13.49", "Cl 8.16 2.20 13.48", "Cl 8.77 13.05 12.87", "Cl 5.68 7.03 12.71", "Cl 9.27 7.07 12.49", "Cl 2.57 11.16 12.21", "Cl 3.93 2.19 11.78", "Cl 0.74 4.17 11.63", "Cl 5.91 4.58 10.38", "Cl 9.38 9.58 10.36", "Cl 2.48 13.86 10.16"], "others": ["In 9.73 0.82 14.56", "In 2.99 2.44 14.19", "As 4.16 8.56 12.20", "Ga 6.81 13.71 11.99", "In 3.37 4.56 11.00", "Ga 0.33 6.37 10.89", "As 6.22 9.43 10.83", "As 7.23 1.47 10.69", "As 2.76 7.14 10.61", "As 5.97 11.89 10.42", "Ga 3.56 11.82 10.38", "As 9.59 1.01 10.16", "As 9.46 5.55 8.77", "Ga 0.03 3.06 8.65", "As 2.51 3.56 8.61", "In 6.88 6.00 8.60", "In 0.06 10.94 8.59", "As 5.84 8.43 8.59", "As 6.09 0.84 8.59", "As 2.63 10.52 8.56", "As 9.26 13.43 8.54", "In 3.52 1.18 8.50", "Ga 3.38 8.16 8.47", "Ga 6.84 12.91 8.34"]}, "run_times": ["r²SCAN+rVV10 relaxation of the starting surface in our DFT code, with other functionals' single points (60 atoms): 1,333 s on 16 vCPUs (Intel Xeon).", "r²SCAN+rVV10 relaxations of a gas in our DFT code, with other functionals' single points, 9 runs (1 to 4 atoms): 29 to 2,684 s each on 8 vCPUs (AMD EPYC, Intel Xeon).", "relaxations with the treatment undone, on the learned potential PET-MAD-S (1.6): 36 s on 16 vCPUs (Intel Xeon Platinum 8259CL).", "r²SCAN+rVV10 relaxations of the surfaces that products leave behind, in our DFT code, with other functionals' single points (59 atoms): 1,832 s on 16 vCPUs (AMD EPYC).", "HSE06 single points in our DFT code, from r²SCAN+rVV10's states (60 atoms): 88 s on one H200.", "basin hopping on the learned potentials PET-MAD-XS and PET-MAD-S (1.6), 2 runs (76 atoms): 1,113 to 1,426 s each on 16 vCPUs (AMD EPYC, Intel Xeon).", "random changes to structures, with no calculation: 4 s on 4 vCPUs (Intel Xeon).", "relaxations with a learned potential, and not DFT (76 atoms): 27 s on one shared H100.", "r²SCAN+rVV10 relaxations of a coverage's candidates in our DFT code, with other functionals' single points (76 atoms): 4,388 s on 16 vCPUs (AMD EPYC).", "r²SCAN+rVV10 relaxations of the surfaces that products leave behind, in our DFT code, with other functionals' single points (73 atoms): 10,030 s on 32 vCPUs (AMD EPYC 9755).", "HSE06 single points in our DFT code, from r²SCAN+rVV10's states, in which at least one calculation stopped for want of memory (76 atoms): 10,614 s on 32 vCPUs (AMD EPYC).", "a look for atoms to remove, on the learned potential PET-MAD-S (1.6): 47 s on 32 vCPUs (AMD EPYC 9755)."]}